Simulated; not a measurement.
{"formula": "Ni6In2AlSn3", "space_group": "Pmm2", "property": "Mössbauer parameters", "of": {"nucleus": "119Sn"}, "method": {"name": "r²SCAN", "program": "dft", "known_error": "In our tests its isomer shifts missed 27 measured ones by 0.12 mm/s on average, and its splittings were typically a quarter off, and too large for tin(II)."}, "notes": ["The parameters are for atoms at rest. Velocities are for the γ ray of 23.87 keV. The splitting has the sign of eQVzz, for the excited level's tabulated quadrupole moment Q of −132 mb (Stone, IAEA, INDC(NDS)-0833, 2021). A site's number counts its element's sites in the structure's order.", "The isomer shift is against CaSnO₃ or SnO₂, from the density at the nucleus by a straight line that is fitted to the measured shifts of 27 sites. How well it ranks similar crystals hasn't been tested.", "Spin–orbit coupling is left out, which can move the gradients at and beside In and Sn. In our tests it moved some heavy elements' by next to nothing, and Bi's in Bi₂Se₃ by over half."], "structure": {"cell": {"a": 4.273, "b": 5.152, "c": 8.955}, "sites": [["Ni", "1a", 0, 0, 0], ["Ni", "1b", 0, 0.5, 0.4872], ["Ni", "2g", 0, 0.243, 0.2397], ["Ni", "2g", 0, 0.2489, 0.742], ["In", "1c", 0.5, 0, 0.8353], ["In", "1d", 0.5, 0.5, 0.657], ["Al", "1c", 0.5, 0, 0.1599], ["Sn", "1a", 0, 0, 0.4934], ["Sn", "1b", 0, 0.5, 0.9902], ["Sn", "1d", 0.5, 0.5, 0.3156]], "relaxed_in": "r²SCAN", "starting_structure": "a calculated one, made by putting other elements into a structure from the Materials Project or the Crystallography Open Database and relaxing it with the learned potential PET-OMat"}, "values": {"sites": {"Sn1": {"isomer_shift_mm_per_s": 1.98, "quadrupole_splitting_mm_per_s": -3.52, "Vzz_1e21_V_per_m2": 42.4, "asymmetry": 0.0, "Vzz_axis": "along a"}, "Sn2": {"isomer_shift_mm_per_s": 1.96, "quadrupole_splitting_mm_per_s": -3.43, "Vzz_1e21_V_per_m2": 41.4, "asymmetry": 0.03, "Vzz_axis": "along a"}, "Sn3": {"isomer_shift_mm_per_s": 1.65, "quadrupole_splitting_mm_per_s": 1.33, "Vzz_1e21_V_per_m2": -15.7, "asymmetry": 0.36, "Vzz_axis": "along a"}}, "mean_isomer_shift_mm_per_s": 1.87}, "ground_state": {"method": "r²SCAN", "program": "dft", "energy_above_hull_meV_per_atom": 58, "magnetic_order": "none"}, "notes_on_the_results": {"notes": ["By Löwdin's projections, Sn1's valence shell holds 1.54 s and 2.60 p electrons, of which the p orbital along the axis of Vzz holds 0.57 electrons, and the two across it 1.01 each on average; Sn2's valence shell holds 1.52 s and 2.59 p electrons, of which the p orbital along the axis of Vzz holds 0.58 electrons, and the two across it 1.01 each on average; Sn3's valence shell holds 1.39 s and 2.91 p electrons, of which the p orbital along the axis of Vzz holds 1.11 electrons, and the two across it 0.90 each on average. These counts move charge from anions to cations, so they compare only between sites with like neighbours, and to about 0.03 electron. In our tests such counts followed large changes of a gradient, but not always those of about 10%. In a few test crystals an s electron was worth about +3.6 mm/s of shift, and a p electron −0.4."]}, "run_times": {"this_property": ["r²SCAN single point with electric field gradients (12 atoms, 990 k-points): 32 s on 16 vCPUs (AMD EPYC).", "r²SCAN single point with electric field gradients (12 atoms, 448 k-points): 76 s on 4 vCPUs (AMD EPYC).", "r²SCAN single point (12 atoms, 448 k-points): 1.9 min on 4 vCPUs (AMD EPYC).", "Together these used 21 vCPU-minutes."]}}